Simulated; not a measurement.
{"formula": "Ag2GeSiTe4", "space_group": "Fmm2", "property": "Seebeck coefficient against doping and temperature", "of": {"carriers": "electrons"}, "method": {"name": "Boltzmann equation at a constant relaxation time, on r²SCAN's bands with spin–orbit coupling and without rVV10", "program": "The DFT code and BoltzTraP2 26.3.1", "known_error": "In our tests on six undoped semimetals at 300 K, it had the wrong sign in four, and missed the measured coefficients by 9 to 177 μV/K. In later tests with the DFT code on ScAs and WSi₂, whose bands overlap by over 1 eV, it had the right signs, and missed their small coefficients by up to 7 μV/K. In our tests on 18 doped crystals with gaps under 1 eV in r²SCAN, it missed 76 measured coefficients by 24 μV/K in the median, and nine in ten by under 100."}, "notes": ["BoltzTraP2 interpolated the bands from 401 k-points that symmetry leaves distinct, and misses further points near the edges by about 1 meV.", "The undoped values hang on the gap, and the coefficient above all on the assumption that electrons and holes have the same relaxation time.", "Each mass is that of one parabolic band with as many electrons and the same conductivity or Seebeck coefficient. Those are of the electrons alone, and count the undoped crystal's own among them.", "The values without an axis are for grains of all orientations side by side.", "While one sign of carrier conducts, the coefficient depends on how the relaxation time changes with energy, and not on its length. The second set of values has scattering in proportion to the density of states, which in doped crystals missed measurements by more, nearly always falling short, and sometimes had the wrong sign.", "Doping only moves the Fermi level in the static crystal's bands, which is crude at 10²¹ per cm³. Phonon drag and polarons are left out, and whether the crystal can be so doped or so heated isn't calculated.", "The remaining notes are on the crystal's structure and ground state.", "The ground state's two gaps alone don't show whether spin–orbit coupling has inverted the bands.", "r²SCAN+rVV10 puts Cu's and Ag's filled d levels too high, so such a compound's gap is typically 0.6 to 1.1 eV too narrow, and can close."], "caution": "Some of these results are doubtful; see the notes after them.", "values": {"net_doping_per_cm3": [1e+18, 1e+19, 1e+20, 1e+21], "seebeck_coefficient_microvolt_per_K": {"300 K": [-167, -139, -45, null], "600 K": [-40, -138, -108, null], "900 K": [-42, -87, -170, null]}, "seebeck_coefficient_with_scattering_by_density_of_states_microvolt_per_K": {"300 K": [-196, -94, -11, null], "600 K": [-129, -126, -26, null], "900 K": [-106, -106, -50, null]}, "seebeck_coefficient_by_axis_microvolt_per_K": {"a": {"300 K": [-138, -144, -50, null], "600 K": [-10, -127, -102, null], "900 K": [-9, -56, -144, null]}, "b": {"300 K": [-246, -134, -38, null], "600 K": [-147, -177, -140, null], "900 K": [-151, -188, -247, null]}, "c": {"300 K": [-156, -134, -40, null], "600 K": [-29, -124, -84, null], "900 K": [-22, -60, -124, null]}}, "conductivity_over_relaxation_time_1e18_per_ohm_m_s": {"300 K": [0.18, 1.1, 8.8, null], "600 K": [1.0, 1.4, 8.5, null], "900 K": [2.7, 2.9, 8.3, null]}, "conductivity_over_relaxation_time_by_axis_1e18_per_ohm_m_s": {"a": {"300 K": [0.3, 1.8, 16, null], "600 K": [1.9, 2.4, 15, null], "900 K": [5.0, 5.2, 14, null]}, "b": {"300 K": [0.13, 0.83, 5.5, null], "600 K": [0.59, 0.95, 5.8, null], "900 K": [1.8, 2.0, 7.1, null]}, "c": {"300 K": [0.12, 0.68, 4.8, null], "600 K": [0.63, 0.85, 4.5, null], "900 K": [1.5, 1.6, 3.9, null]}}, "undoped_seebeck_coefficient_microvolt_per_K": {"300 K": -31, "600 K": -22, "900 K": -36}, "undoped_seebeck_coefficient_with_scattering_by_density_of_states_microvolt_per_K": {"300 K": -165, "600 K": -126, "900 K": -106}, "undoped_seebeck_coefficient_by_axis_microvolt_per_K": {"a": {"300 K": 22, "600 K": 9, "900 K": -3}, "b": {"300 K": -214, "600 K": -138, "900 K": -146}, "c": {"300 K": -19, "600 K": -12, "900 K": -17}}, "undoped_conductivity_over_relaxation_time_1e18_per_ohm_m_s": {"300 K": 0.14, "600 K": 1.0, "900 K": 2.7}, "undoped_conductivity_over_relaxation_time_by_axis_1e18_per_ohm_m_s": {"a": {"300 K": 0.25, "600 K": 1.8, "900 K": 4.9}, "b": {"300 K": 0.078, "600 K": 0.56, "900 K": 1.7}, "c": {"300 K": 0.092, "600 K": 0.62, "900 K": 1.5}}, "undoped_carriers_of_each_sign_per_cm3": {"300 K": 7.4e+17, "600 K": 6.2e+18, "900 K": 2e+19}, "fermi_level_above_the_conduction_band_bottom_eV": {"300 K": [-0.02, 0.05, 0.26, null], "600 K": [-0.01, 0.03, 0.23, null], "900 K": [0.01, 0.03, 0.19, null]}, "conductivity_mass_in_electron_masses": {"300 K": [0.25, 0.26, 0.32, null], "600 K": [0.28, 0.28, 0.33, null], "900 K": [0.31, 0.32, 0.35, null]}, "seebeck_mass_in_electron_masses": {"300 K": [0.25, 0.26, 0.33, null], "600 K": [0.28, 0.29, 0.43, null], "900 K": [0.4, 0.41, 0.58, null]}, "highest_power_factor_over_relaxation_time_1e10_W_per_m_K2_s": {"300 K": 16, "600 K": 49, "900 K": 81}, "doping_at_that_power_factor_per_cm3": {"300 K": 6e+20, "600 K": 7e+20, "900 K": 9e+20}, "seebeck_coefficient_at_that_power_factor_microvolt_per_K": {"300 K": -59, "600 K": -98, "900 K": -119}, "with_a_coefficient_of_at_least_100_microvolt_per_K": {"highest_power_factor_over_relaxation_time_1e10_W_per_m_K2_s": {"300 K": 2.1, "600 K": 48}, "doping_at_that_power_factor_per_cm3": {"300 K": 1e+19, "600 K": 7e+20}, "seebeck_coefficient_at_that_power_factor_microvolt_per_K": {"300 K": -121, "600 K": -101}}, "gap_of_these_bands_eV": 0.1}, "structure": {"cell": {"a": 8.201, "b": 9.843, "c": 11.857}, "sites": [["Ag", "8b", 0.25, 0.25, 0], ["Ge", "4a", 0, 0, 0.2319], ["Si", "4a", 0, 0, 0.7604], ["Te", "8c", 0, 0.2222, 0.6589], ["Te", "8d", 0.2497, 0, 0.8922]], "relaxed_in": "r²SCAN+rVV10", "starting_structure": "a calculated one from the Alexandria database"}, "ground_state": {"method": "r²SCAN+rVV10", "program": "dft", "energy_above_hull_meV_per_atom": 72, "magnetic_order": "none"}, "notes_on_the_results": {"notes": ["The undoped crystal's own electrons and holes change the coefficient by 10 μV/K or more up to 10¹⁸ per cm³ at 300 K, up to 10¹⁹ at 600 K and up to 10¹⁹ at 900 K, and the second set's often at heavier doping and lower temperature too. Those values hang on the gap, and on giving electrons and holes the same relaxation time. r²SCAN usually makes a gap too narrow. HSE06 gives these bands a gap of 0.41 eV.", "The bands have a gap of 0.10 eV, against a gap of 0.17 eV without spin–orbit coupling. A narrow gap or an overlap can change much with the method, and these results with it.", "Within 0.3 eV of their bottom, the conduction bands have minima at the zone-boundary point k = (1, 0, 0) (one valley). Here k is in the reciprocal axes of the conventional cell. Valleys with a barrier of under 15 meV between them count as one.", "A null Seebeck coefficient at one doping is where the Fermi level would lie over 0.5 eV beyond the gap, which wasn't calculated.", "The highest power factor is sought among the dopings of 10¹⁷ to 10²¹ per cm³ that give the coefficient the carriers' own sign, and leave the Fermi level within 0.5 eV of the gap. At 300, 600 and 900 K it is still rising at one of those limits. At 300 and 600 K its coefficient is under 100 μV/K in size, so the carriers' own conduction of heat would leave a poor thermoelectric."]}, "run_times": {"this_property": ["r²SCAN single point, 2 runs (8 atoms): 9 s (36 k-points) and 26 s (192 k-points) on 4 vCPUs (AMD EPYC).", "r²SCAN single point with band energies (8 atoms, 96 k-points, bands at 115 k-points): 17 s on 16 vCPUs (AMD EPYC).", "r²SCAN single point with band energies (8 atoms, 96 k-points, bands at 42 k-points): 26 s on 4 vCPUs (AMD EPYC).", "r²SCAN+SOC single point with band energies, 4 runs (8 atoms, 72 k-points): from 35 s (bands at 42 k-points) to 72 s (bands at 164 k-points) on 16 vCPUs (Intel Xeon), summing to 3.6 min.", "BoltzTraP2, band interpolation and Boltzmann transport (8 atoms, 12 bands, 401 irreducible k-points): 14 s on 4 vCPUs (AMD EPYC).", "BoltzTraP2, band interpolation and search for valleys (8 atoms, 12 bands, 401 irreducible k-points): 13 s on 4 vCPUs (AMD EPYC).", "Together these used 68 vCPU-minutes."]}}